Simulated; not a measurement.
{"formula": "MoIr2", "space_group": "Cmcm", "property": "relaxed structure and formation energy", "method": {"name": "r²SCAN", "program": "dft", "known_error": "On alloys and other crystals with few anions or none in our tests, it missed measured formation enthalpies by 0.05 eV per atom and volumes by 1.5% on average. Its competing phases and elements may have used any of our builds. Put on one zero, their energies agreed within 0.13 meV per atom in nine of ten, but about one magnetic run in fifty ended in another state."}, "notes": ["A learned potential took the relaxation's first steps, and DFT finished it. No distortion of lower symmetry was looked for, except any that an order of spins or orbitals brings, so the crystal may be unstable against one.", "The values with spin–orbit coupling rest on a further run, with no atom moved. All the others leave it out.", "The hull is built from a list of measured and predicted phases of these elements, in the same method. Most of those were relaxed by a learned potential and then loosely by DFT, which in a few left the potential's cell as it was.", "In our tests the cohesive energies of 22 transition metals missed by 0.4 eV per atom on average, and a compound carries its elements' errors in proportion.", "The states at the Fermi level are averaged over about 0.1 eV.", "A label such as Ir1 counts that element's sites, in the structure's order.", "The formation energy is relative to bcc Mo and fcc Ir."], "values": {"formation_energy_eV_per_atom": -0.349, "energy_above_hull_meV_per_atom": 12, "cohesive_energy_eV_per_atom": 6.98, "band_gap_eV": 0.0, "states_at_fermi_level_per_eV_per_atom": 0.65, "unenhanced_sommerfeld_coefficient_mJ_per_K2_per_mol_of_atoms": 1.54, "density_g_per_cm3": 18.33, "volume_Å3_per_atom": 14.51, "magnetic_order": "none", "formation_energy_with_spin_orbit_eV_per_atom": -0.348, "band_gap_with_spin_orbit_eV": 0.0, "states_at_fermi_level_with_spin_orbit_per_eV_per_atom": 0.67, "dimensions_of_bonding": 3, "is_polar": false, "nearest_neighbours_Å": {"Ir–Ir": 2.7, "Mo–Ir": 2.71}, "neighbours": {"Mo": "10 Ir at 2.71 to 2.77 Å and 2 Mo at 2.76 Å [anticuboctahedron]", "Ir1": "6 Mo (4 at 2.71 and 2 at 2.77 Å) and 6 Ir (2 at 2.72, 2 at 2.76 and 2 at 2.78 Å) [anticuboctahedron]", "Ir2": "8 Ir (4 at 2.70, 2 at 2.76 and 2 at 2.78 Å) and 4 Mo (2 at 2.72 and 2 at 2.74 Å) [anticuboctahedron]"}, "lowest_mixture_of_other_formulas": [{"formula": "MoIr3", "space_group": "P6_3/mmc", "share_of_atoms": 0.667, "formation_energy_eV_per_atom": -0.36, "structure_is_from": "the Materials Project"}, {"formula": "MoIr", "space_group": "Pmma", "share_of_atoms": 0.333, "formation_energy_eV_per_atom": -0.34, "structure_is_from": "the Materials Project"}], "energy_above_that_mixture_meV_per_atom": 4}, "structure": {"cell": {"a": 2.76, "b": 14.374, "c": 4.388}, "sites": [["Mo", "4c", 0, 0.1114, 0.25], ["Ir", "4c", 0, 0.444, 0.25], ["Ir", "4c", 0, 0.7765, 0.25]], "relaxed_in": "r²SCAN", "before_relaxation": {"source": "a calculated one from the Alexandria database", "space_group": "Cmcm", "cell": {"a": 2.781, "b": 14.466, "c": 4.419}, "sites": [["Mo", "4c", 0, 0.1117, 0.25], ["Ir", "4c", 0, 0.4442, 0.25], ["Ir", "4c", 0, 0.7761, 0.25]]}}, "notes_on_the_results": {"notes": ["The crystal lies 12 meV per atom above another structure of this formula, one from Alexandria in space group Pnma. That structure has a formation energy of −0.361 eV per atom and 14.5 Å³ per atom, and is listed with 12 atoms in its primitive cell. On its own mesh of k-points, that structure's gap is zero in r²SCAN.", "No lower state came from starting with parallel spins."]}, "run_times": {"relaxation_and_ground_state": ["The learned potential PET-MAD, first guess at the structure, which DFT may not use (6 atoms): 9 s on 4 vCPUs (Intel Xeon).", "r²SCAN single point, 5 runs (6 atoms): from 5 s (360 k-points, light settings) to 11 s (135 k-points, spin-polarised) on 4 vCPUs, summing to 43 s.", "r²SCAN relaxation (6 atoms, 450 k-points, 6 steps): 11 s on 4 vCPUs (AMD EPYC).", "r²SCAN relaxation (6 atoms, 1,080 k-points, 5 steps): 39 s on 16 vCPUs (Intel Xeon).", "r²SCAN single point with band energies (6 atoms, 480 k-points, bands at 415 k-points): 7 s on 16 vCPUs (Intel Xeon).", "r²SCAN single point with density of states (6 atoms, 288 k-points, 2,304-point k-mesh for the density of states): 13 s on 4 vCPUs (Intel Xeon).", "r²SCAN+SOC single point with density of states (6 atoms, 288 k-points, 2,304-point k-mesh for the density of states): 18 s on 16 vCPUs (Intel Xeon).", "Together these used 22 vCPU-minutes."]}}